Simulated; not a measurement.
{"formula": "La2NpTaN6", "space_group": "P2_1/c", "property": "Mössbauer parameters", "of": {"nucleus": "237Np"}, "method": {"name": "r²SCAN", "program": "dft", "known_error": "In our tests its isomer shifts missed 6 measured ones by 6 mm/s on average, of a range of 92."}, "notes": ["The parameters are for atoms at rest. They are calculated with harder PAW data than usual. Velocities are for the γ ray of 59.54 keV. The coupling is eQVzz, for the ground level's tabulated quadrupole moment Q of +3886 mb (Stone, IAEA, INDC(NDS)-0833, 2021).", "The isomer shift is against NpAl₂, from the density at the nucleus by a straight line that is fitted to the measured shifts of 6 sites. So few sites, of which only one is in a metal, make the known error itself unsure. The one of Np(VI) was missed by 16 mm/s when it was left out of the fit. We haven't compared this nucleus's calculated couplings with measured ones.", "Spin–orbit coupling is left out, which can move the gradients at and beside Np and Ta. In our tests it moved some heavy elements' by next to nothing, and Bi's in Bi₂Se₃ by over half.", "The remaining notes are on the crystal's structure and ground state.", "The ground state's two gaps alone don't show whether spin–orbit coupling has inverted the bands.", "With spin–orbit coupling a gap in r²SCAN is usually too narrow, unless the bands are inverted, so it needn't be nearer the real one than the gap without."], "structure": {"cell": {"a": 5.852, "b": 5.793, "c": 10.059, "beta": 125.46}, "sites": [["La", "4e", 0.2566, 0.0206, 0.751], ["Np", "2a", 0, 0, 0], ["Ta", "2d", 0.5, 0, 0.5], ["N", "4e", 0.1713, 0.0093, 0.2511], ["N", "4e", 0.2721, 0.7229, 0.0439], ["N", "4e", 0.3177, 0.2219, 0.0411]], "relaxed_in": "r²SCAN", "starting_structure": "a calculated one from the Alexandria database"}, "values": {"sites": {"Np": {"isomer_shift_mm_per_s": -74, "quadrupole_coupling_mm_per_s": null}}}, "ground_state": {"method": "r²SCAN", "program": "dft", "energy_above_hull_meV_per_atom": 58, "magnetic_order": "none"}, "notes_on_the_results": {"notes": ["At Np the calculation gives a quadrupole coupling eQVzz of −27.53 mm/s, from Vzz = −14.1 at 58° to its shortest bond (to N) and η = 0.93, with Vzz in 10²¹ V/m².", "No quadrupole coupling is given as a value, since the f shell may be partly filled, and this calculation can't be relied on for which of its orbitals are filled.", "The remaining notes are on the crystal's structure and ground state.", "At its size, the gap in r²SCAN is typically 20 to 40% too narrow, by our tests, and can be under half the real one."]}, "run_times": {"this_property": ["r²SCAN single point with electric field gradients (20 atoms, 150 k-points, 800 eV cutoff): 19 s on 16 vCPUs (AMD EPYC)."]}}